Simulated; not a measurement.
{"formula": "Cr2O3", "space_group": "R-3c", "property": "relaxed structure and ground state", "method": {"name": "optB88-vdW", "program": "VASP 6.6.1", "in_general": "The crystal is relaxed with density functional theory in VASP, a plane-wave PAW code, using optB88-vdW, a nonlocal van der Waals functional, with spin. DFT starts from a learned potential's guess (PET-MAD or PET-OMat) where that lies near the starting structure, and from the starting structure too where the guess goes far. A few collinear magnetic orders are tried wherever a moment survives, and the relaxation keeps the starting symmetry unless such an order lowers it. All this is at 0 K, for perfectly ordered crystals, without zero-point energy, spin–orbit coupling or a Hubbard U. VASP gives the energies, forces and stresses, and our own optimiser moves the atoms and the cell, with the stress corrected for the finite cutoff.", "caveats": ["This functional's exchange is a GGA's, which makes a magnetic insulator's gap far too narrow, or closes it. In our test rev-vdW-DF2 gave NiCl₂ 1.0 eV, where HSE06 gave 4.2."]}, "notes": ["This functional's exchange is a GGA's, which makes a magnetic insulator's gap far too narrow, or closes it. In our test rev-vdW-DF2 gave NiCl₂ 1.0 eV, where HSE06 gave 4.2."], "values": {"volume_Å3_per_atom": 9.65, "density_g_per_cm3": 5.23, "formation_energy_eV_per_atom": -2.249, "band_gap_eV": 1.6, "least_direct_gap_eV": 1.64, "magnetic_order": "antiferromagnetic", "net_spin_moment_μB_per_formula_unit": 0.0, "largest_atomic_spin_moment_μB": 2.22}, "structure": {"cell": {"a": 4.927, "c": 13.771}, "sites": [["Cr", "12c", 0, 0, 0.1545], ["O", "18e", 0.3119, 0, 0.25]], "relaxed_in": "optB88-vdW", "starting_structure": "a measured one from the Crystallography Open Database", "before_relaxation": {"space_group": "R-3c", "cell": {"a": 4.957, "c": 13.592}, "sites": [["Cr", "12c", 0, 0, 0.1525], ["O", "18e", 0.3057, 0, 0.25]]}}, "measured": ["Measured at an unlisted temperature: a = 4.957 Å and c = 13.592 Å (Sawada, Materials Research Bulletin, 1994; COD 9015000). The relaxed volume is 0.1% larger. In the measured cell, the relaxed fractional coordinates put every atom within 0.04 Å of its measured place."], "notes_on_the_results": {"notes": ["Relaxed Cr₂O₃: space group R-3c, 10 atoms in the primitive cell, 9.65 Å³ per atom, 5.23 g/cm³", "Neighbours: Cr has 6 O (3 at 1.96 and 3 at 2.02 Å) [CrO₆ octahedron, angles 82 to 97°]. O has 4 Cr (2 at 1.96 and 2 at 2.02 Å). The shortest Cr–Cr distance is 2.63 Å.", "Formation energy: −2.249 eV per atom, from antiferromagnetic bcc Cr (space group Im-3m) and O₂ molecules.", "Magnetism: antiferromagnetic, with no net moment. Spins are opposed in all of the Cr–Cr pairs at 2.63 Å and in all at 2.86 Å. The spins form alternating (012) layers, 1.4 to 2.2 Å apart. The moments within atomic spheres, whose radii are about 0.4 of each atom's shortest bond and so grow with it, are Cr ±2.22 μB.", "This is the lowest state found from 12 collinear starts. On the structure relaxed from parallel spins, rougher runs with fewer k-points give the states these energies in meV per Cr, by the share of Cr–Cr pairs that are opposed: this order (all at 2.72 Å, all at 2.94 Å and none at 3.68 Å), −90; all at 2.72 Å, 2/3 at 2.94 Å and 1/3 at 3.68 Å, −62; all at 2.72 Å, half at 2.94 Å and half at 3.68 Å, −46; none at 2.72 Å, all at 2.94 Å and all at 3.68 Å, −40; parallel, 0. With each relaxed and with the full k-points, this state lies 124 meV per Cr below parallel spins. The list leaves out further states, from −34 up.", "Band gap (optB88-vdW): 1.60 eV, indirect, from a point near k = (0.22, 0.22, 0) to a point near k = (0.04, 0, 0.78). The least direct gap is 1.64 eV, at a point near k = (0, 0.35, 0.79). Here k is in the reciprocal axes of the conventional cell."]}, "run_times": {"this_calculation": ["VASP, optB88-vdW single point, 10 runs (10 atoms): from 32 s (108 k-points, light settings) to 86 s (6×6×6 k-mesh, spin-polarised) on 16 vCPUs, summing to 8.8 min.", "VASP, optB88-vdW single point, 6 runs (20 atoms, spin-polarised, light settings): from 84 s to 2.7 min (both of those: 54 k-points) on 32 vCPUs (AMD EPYC), summing to 13 min.", "The learned potential PET-OMat, finite-difference Hessian to precondition DFT's relaxation, 4 runs: from 9 s to 10 s (both of those: 10 atoms) on 4 vCPUs (AMD EPYC), summing to 38 s.", "VASP, optB88-vdW relaxation, 3 runs (10 atoms, spin-polarised): from 2.6 min (100 k-points, 3 steps) to 3.9 min (4×4×4 k-mesh, 4 steps) on 16 vCPUs, summing to 10 min.", "VASP, optB88-vdW relaxation (20 atoms, 24 k-points, spin-polarised, 5 steps): 5.7 min on 32 vCPUs (Intel Xeon).", "VASP, optB88-vdW single point with band energies (10 atoms, 6×6×6 k-mesh, bands at 146 k-points, spin-polarised): 5.2 min on 16 vCPUs (AMD EPYC).", "Together these used 16 vCPU-hours."]}}